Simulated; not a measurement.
{"formula": "AgNbF6", "space_group": "C2/m", "property": "elastic stiffness", "method": {"name": "r²SCAN, from the stresses under small strains with the atoms relaxed, at 0 K", "program": "dft", "known_error": "In our tests of r²SCAN on semiconductors and insulators without moments, the bulk modulus was typically 6% from the measured one (167 crystals), and the shear modulus 4%, mostly too high (57)."}, "notes": ["The remaining notes are on the crystal's structure and ground state.", "r²SCAN puts Cu's and Ag's filled d levels too high, so such a compound's gap is typically 1 to 2 eV too narrow, and can close."], "caution": "Some of these results are doubtful; see the notes after them.", "values": {"bulk_modulus_GPa": null, "shear_modulus_GPa": null, "young_modulus_GPa": null, "poisson_ratio": null, "elastically_stable": null, "elastic_constants_GPa": null, "density_g_per_cm3": 4.02}, "structure": {"cell": {"a": 8.256, "b": 6.442, "c": 5.41, "beta": 115.24}, "sites": [["Ag", "2a", 0, 0, 0], ["Nb", "2d", 0, 0.5, 0.5], ["F", "4i", 0.2599, 0, 0.464], ["F", "8j", 0.0654, 0.2917, 0.776]], "relaxed_in": "r²SCAN", "starting_structure": "a calculated one from the Alexandria database"}, "ground_state": {"method": "r²SCAN", "program": "dft", "energy_above_hull_meV_per_atom": 10, "magnetic_order": "none"}, "notes_on_the_results": {"notes": ["A strain of about 1% moves atoms by up to 0.20 Å, too far for the stresses to be taken as linear in it, so there are no reliable elastic constants. The crystal is very soft along that motion, or unstable. Atoms of the site F2, counting that element's sites in the structure's order, move furthest, one of them roughly along [011], under the strain ε₁ = −0.1%, ε₃ = +0.1%, ε₄ = −0.1%, ε₅ = +1.5%, ε₆ = −1.5% (x along a and y in the plane of a and b).", "A linear fit to the stresses all the same gives, in GPa, C₁₁ = 6.2, C₁₂ = 5.3, C₁₃ = 6.9, C₂₂ = 33.5, C₂₃ = 12.1, C₃₃ = 22.9, C₄₄ = 8.8, C₅₅ = 13.5, C₆₆ = −5.1, C₁₅ = 4.6, C₂₅ = −6.8, C₃₅ = 4.9, C₄₆ = −14.8 (atoms relaxed under strains of about 1%, x along a and y in the plane of a and b). By those the crystal would be mechanically unstable, but such a fit can't show that it is. These numbers may be far off, and don't count as results.", "The remaining notes are on the crystal's structure and ground state.", "The crystal lies 10 meV per atom above another structure of this formula, one from the Materials Project in space group P4_2/mcm."]}, "run_times": {"this_property": ["r²SCAN relaxation in a fixed cell for the elastic constants, 8 runs (8 atoms, 144 k-points): from 7 s (4 steps) to 32 s (7 steps) on 16 vCPUs, summing to 2.4 min."]}}